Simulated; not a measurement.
{"formula": "CaGa2As2", "space_group": "R-3m", "property": "self-trapping of a carrier as a small polaron", "of": {"carrier": "hole"}, "method": {"name": "r²SCAN supercell at one k-point, searched from several distortions in PBEsol, with the carrier's self-interaction avoided by taking its energy from an orbital of the distorted, neutral cell and its forces from a run with a twentieth of it", "program": "VASP 6.6.1, with our DFT code for the permittivities", "known_error": "In 34 cases in oxides and halides, of which only three were free holes, it agreed with measurement on whether a carrier traps itself."}, "notes": ["A starting distortion around a single atom was calculated for As, Ga and Ca."], "caution": "Some of these results are doubtful; see the notes after them.", "structure": {"cell": {"a": 3.987, "c": 24.966}, "sites": [["Ca", "3a", 0, 0, 0], ["Ga", "6c", 0, 0, 0.4513], ["As", "6c", 0, 0, 0.2564]], "relaxed_in": "r²SCAN", "starting_structure": "a calculated one from the Materials Project"}, "values": {"trapping_energy_eV": 0.0}, "ground_state": {"method": "r²SCAN", "program": "our DFT code", "energy_above_hull_meV_per_atom": 0, "magnetic_order": "none"}, "notes_on_the_results": {"notes": ["The supercell has 50 atoms, and its images lie 10.3 Å apart. In that cell, at one mean-value k-point, away from Γ, VASP relaxed five starting distortions with PBEsol, in which none bound the hole, and then the likeliest of them with r²SCAN. In r²SCAN, at that k-point, the undistorted cell's highest filled orbital is 55% on As, 36% on Ga and 9% on Ca, counting only what lies within spheres about the atoms.", "No self-trapped hole was found. From the likeliest starting structure it spread too far to count as localised in both functionals, even when the forces that it exerts on the atoms were artificially increased. So the trapping energy is given as 0. A large polaron, wider than the cell, isn't ruled out.", "Another form of this crystal is 2 meV per atom lower, so this one may be unstable to a distortion that this supercell can't hold.", "The remaining notes are on the crystal's structure and ground state.", "In r²SCAN, a gap as narrow as this crystal's is often half the real one, or less."]}, "run_times": {"this_property": ["Our DFT code, r²SCAN single point (5 atoms, 100 k-points): 5 s on 4 vCPUs (Intel Xeon 6975P-C).", "Our DFT code, r²SCAN DFPT permittivity and Born charges with their ground state (5 atoms, 100 k-points): 3.2 min on 4 vCPUs (Intel Xeon 6975P-C).", "Our DFT code, r²SCAN DFPT Γ-point phonons with their ground state (5 atoms, 100 k-points): 12 min on 4 vCPUs (AMD EPYC 7R32)."]}}